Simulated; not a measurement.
{"material": "amorphous CaMgO₂ on monolayer MoS₂", "family": "amorphous insulators on monolayer channels", "design": {"channel": "MoS2", "host": "Ca", "guest": "Mg", "share": 0.5, "nitrogen": 0}, "what": "one periodic stack of amorphous CaMgO₂ and monolayer MoS₂, with two interfaces", "formula": "Ca33Mg33Mo12H8O70S24", "method": "A stack is periodic, with one perfect trigonal prismatic sheet of 12 formula units between the two faces of a film of the insulator. The film was melted and quenched alone by the learned potential PET-MAD, with every mass set to 25 u, and four hydrogens on each face, which extra anions balance (two H₂O in an oxide). Restraints kept it within 21 Å, the anions apart, and each hydrogen on an anion near its face. That potential, with D3's dispersion, laid the sheet on the film and set the stack's height. Then r²SCAN+rVV10 relaxed its atoms for up to about eight steps at Γ, and r²SCAN at one other k-point lined up the sheet and the film's middle by the potentials at their atoms. The insulator's edges are medians over 6 cells of the glass alone, which PET-MAD quenched and r²SCAN relaxed. They are from PBE0 with 1/ε∞ of exact exchange, in one snapshot of PET-MAD's zero-point and 300 K vibrations. The sheet is cut from the 2H crystal, as r²SCAN+rVV10 relaxes that. Its edges are the free sheet's in HSE06, each moved as spin–orbit coupling moves r²SCAN's. The code is our DFT code, but for the crystal, the spin–orbit shifts and the glass's ε∞, which are VASP's.", "check_against_measurements": {"summary": "This method failed its check, against 20 barriers for holes by photoemission on MoS₂ and WS₂ of one or more layers. A change of insulator was 1.31 eV off (root mean square), where 0.5 was allowed and predicting no change gives 1.28. The values were 1.0 eV off, and the worst, one each of TiO₂ and ZnO, 2.5 eV. Three changes of channel on silica were 0.95 eV off, against 0.57. Six conduction edges by internal photoemission were from 0.4 eV too low to 1.4 eV too high. These figures are from before hydrogen was tethered to the anions in the melt. The channel's gap, which the barrier for electrons subtracts, is unchecked, as are the density, the permittivity and the bonds.", "properties": {}}, "caveats": ["The barriers rest on the dipoles of the film's faces, which the potential and the assumed amount of hydrogen set, and the standard errors leave that out. The potential feels no long-range field, and nothing keeps a film unpolarised. So a stack's barriers are for the film's middle, between faces whose own can differ by 2 eV. An insulator that is grown on a sheet may meet it quite differently, and its screening of the sheet's gap isn't included.", "A stack has a gap if r²SCAN gives it over 0.3 eV at its one k-point. The others are averaged in, and the mean is unsound if they are the majority.", "By our own rule, a cell is partly crystallised if its cations' strongest Bragg peak is over half a perfect crystal's. Glassy ones have 0.15 to 0.4 of it, and some lie between.", "The hybrid's gaps of these glasses can miss those of real films by about 2 eV either way. Silica's is 9.9 eV against a measured 8.9 (Afanas'ev and Stesmans, 2000).", "The quick quench leaves defects in some films, such as molecules of water, or silicon with under four anions."], "this_stack": {"electron_barrier_ev": 3.164, "hole_barrier_ev": 0.025, "r2scan_gap_at_one_k_point_ev": 0.621}, "mean_of_all_stacks": {"electron_barrier_ev": 3.368, "hole_barrier_ev": -0.182, "percent_with_a_gap": 50.0}, "partly_crystallised": false, "strongest_bragg_peak_of_the_cations": 0.233, "closest_pair_across_without_hydrogen": {"atoms": "S–O", "angstrom": 2.54}, "hydrogens_on_no_anion": 0, "oxygens_with_two_or_more_hydrogens": 0, "quench_ps": 15.3, "structure_from_learned_potential": {"lattice_angstrom": [[11.0, 0.0, 0.0], [-5.5, 9.526, 0.0], [0.0, 0.0, 26.039]], "sites_fractional": [["Mo", 0.161, 0.6524, 0.054], ["S", 0.828, 0.3201, 0.995], ["S", 0.828, 0.3188, 0.1146], ["Mo", 0.3307, 0.9872, 0.0554], ["S", 0.9913, 0.65, 0.996], ["S", 0.9957, 0.6518, 0.1147], ["Mo", 0.1639, 0.1551, 0.0555], ["S", 0.8304, 0.8197, 0.9949], ["S", 0.8262, 0.8179, 0.1145], ["Mo", 0.3274, 0.4835, 0.052], ["S", 0.9964, 0.1525, 0.9957], ["S", 0.9963, 0.154, 0.1141], ["Mo", 0.4961, 0.8187, 0.0537], ["S", 0.1591, 0.4859, 0.9936], ["S", 0.1636, 0.4875, 0.1128], ["Mo", 0.4949, 0.3184, 0.0546], ["S", 0.1618, 0.9881, 0.9976], ["S", 0.1627, 0.9862, 0.1152], ["Mo", 0.6618, 0.6514, 0.0541], ["S", 0.3287, 0.3162, 0.9939], ["S", 0.3304, 0.3225, 0.1139], ["Mo", 0.8289, 0.9858, 0.0548], ["S", 0.4968, 0.6528, 0.9934], ["S", 0.4926, 0.6492, 0.1118], ["Mo", 0.6615, 0.1535, 0.0546], ["S", 0.3296, 0.8197, 0.9951], ["S", 0.3298, 0.8177, 0.1136], ["Mo", 0.8269, 0.4847, 0.0556], ["S", 0.4949, 0.1521, 0.9951], ["S", 0.4965, 0.1539, 0.115], ["Mo", 0.9943, 0.8183, 0.0556], ["S", 0.6623, 0.4846, 0.995], ["S", 0.6602, 0.486, 0.1147], ["Mo", 0.9946, 0.3193, 0.0544], ["S", 0.6637, 0.9877, 0.9947], ["S", 0.6606, 0.9858, 0.1135], ["O", 0.1158, 0.2924, 0.335], ["O", 0.0268, 0.1083, 0.4963], ["Ca", 0.048, 0.3371, 0.5003], ["Mg", 0.8784, 0.6342, 0.584], ["Ca", 0.1974, 0.749, 0.5293], ["O", 0.2143, 0.8489, 0.7974], ["O", 0.1476, 0.0608, 0.8628], ["O", 0.1217, 0.5748, 0.3633], ["O", 0.2289, 0.3809, 0.561], ["Ca", 0.3969, 0.3981, 0.7423], ["O", 0.2183, 0.4015, 0.2294], ["O", 0.245, 0.3888, 0.6762], ["O", 0.5539, 0.0911, 0.5676], ["Ca", 0.1493, 0.9129, 0.2539], ["Mg", 0.6209, 0.5079, 0.6599], ["O", 0.2898, 0.1159, 0.2924], ["Ca", 0.7726, 0.8546, 0.7109], ["O", 0.607, 0.6091, 0.7206], ["O", 0.9697, 0.463, 0.2793], ["Ca", 0.9311, 0.0843, 0.3041], ["Ca", 0.412, 0.3927, 0.438], ["Mg", 0.1025, 0.9754, 0.4764], ["O", 0.9423, 0.8651, 0.7842], ["Mg", 0.2246, 0.5673, 0.4227], ["O", 0.8607, 0.7938, 0.615], ["O", 0.9519, 0.8069, 0.4457], ["O", 0.8333, 0.4872, 0.3933], ["Mg", 0.1827, 0.4059, 0.8262], ["Mg", 0.1951, 0.18, 0.5466], ["Mg", 0.1046, 0.6226, 0.7841], ["Ca", 0.8012, 0.6062, 0.7808], ["O", 0.6077, 0.1383, 0.6973], ["O", 0.2055, 0.3901, 0.4369], ["O", 0.0265, 0.278, 0.8743], ["Mg", 0.7636, 0.7048, 0.4776], ["O", 0.6886, 0.8808, 0.2983], ["Ca", 0.7331, 0.2589, 0.6199], ["Mg", 0.6777, 0.7452, 0.5868], ["O", 0.4912, 0.458, 0.3599], ["Mg", 0.5929, 0.4227, 0.5306], ["O", 0.7383, 0.8453, 0.5205], ["Mg", 0.6744, 0.4776, 0.3486], ["O", 0.9603, 0.9361, 0.2381], ["Ca", 0.5392, 0.6798, 0.3498], ["O", 0.5162, 0.5647, 0.6102], ["O", 0.5879, 0.7674, 0.2008], ["Ca", 0.5448, 0.7693, 0.4725], ["O", 0.077, 0.5576, 0.4769], ["Ca", 0.1183, 0.1369, 0.6984], ["O", 0.3838, 0.4546, 0.8238], ["O", 0.085, 0.1174, 0.6133], ["O", 0.7588, 0.4746, 0.627], ["O", 0.3493, 0.6017, 0.2954], ["Mg", 0.657, 0.9527, 0.2265], ["O", 0.9572, 0.3826, 0.6744], ["Ca", 0.0595, 0.3159, 0.617], ["O", 0.4526, 0.0041, 0.3571], ["O", 0.6239, 0.3025, 0.3157], ["Mg", 0.588, 0.9633, 0.6805], ["O", 0.3975, 0.7297, 0.5414], ["O", 0.1491, 0.8151, 0.9054], ["Ca", 0.4385, 0.6841, 0.802], ["O", 0.099, 0.8039, 0.3327], ["Ca", 0.3908, 0.0898, 0.6279], ["Mg", 0.8352, 0.448, 0.4692], ["O", 0.8021, 0.6607, 0.3175], ["O", 0.8494, 0.2651, 0.4537], ["Mg", 0.8848, 0.5091, 0.6856], ["O", 0.1792, 0.9605, 0.6797], ["Ca", 0.4354, 0.9917, 0.7719], ["O", 0.9562, 0.6244, 0.8375], ["Ca", 0.0059, 0.4908, 0.8833], ["O", 0.255, 0.8937, 0.4524], ["O", 0.8975, 0.0864, 0.7271], ["Mg", 0.8758, 0.8118, 0.3752], ["O", 0.5655, 0.8511, 0.7398], ["O", 0.0729, 0.7153, 0.6001], ["Ca", 0.8762, 0.0191, 0.5716], ["Mg", 0.2802, 0.7974, 0.8634], ["Ca", 0.9579, 0.3549, 0.3773], ["O", 0.7461, 0.4134, 0.7391], ["Mg", 0.6157, 0.9976, 0.3233], ["Mg", 0.4225, 0.9094, 0.423], ["O", 0.4059, 0.8771, 0.6457], ["O", 0.5607, 0.0433, 0.2558], ["Ca", 0.2923, 0.76, 0.3249], ["Ca", 0.3601, 0.6471, 0.2132], ["O", 0.786, 0.1605, 0.3427], ["O", 0.4324, 0.1972, 0.7817], ["Ca", 0.3255, 0.3431, 0.2982], ["O", 0.0061, 0.6677, 0.7258], ["O", 0.9914, 0.0204, 0.3782], ["O", 0.4797, 0.9015, 0.8473], ["O", 0.4076, 0.2697, 0.5617], ["Ca", 0.4451, 0.6705, 0.677], ["O", 0.658, 0.8881, 0.6274], ["Mg", 0.5619, 0.271, 0.7253], ["Ca", 0.2278, 0.0122, 0.3718], ["Mg", 0.127, 0.4342, 0.7199], ["Ca", 0.8282, 0.0087, 0.4423], ["O", 0.7032, 0.7758, 0.4136], ["Ca", 0.8303, 0.2522, 0.7432], ["O", 0.0271, 0.4076, 0.7849], ["Ca", 0.6534, 0.2166, 0.398], ["Ca", 0.1918, 0.7434, 0.67], ["O", 0.2672, 0.1562, 0.439], ["Ca", 0.7727, 0.2756, 0.2634], ["O", 0.2237, 0.6066, 0.8475], ["O", 0.1906, 0.9862, 0.547], ["Ca", 0.7431, 0.7441, 0.2478], ["Ca", 0.0584, 0.6989, 0.419], ["O", 0.6193, 0.2955, 0.4799], ["O", 0.4608, 0.3096, 0.6717], ["O", 0.8448, 0.1262, 0.2248], ["Mg", 0.3572, 0.3617, 0.6194], ["Mg", 0.0706, 0.9079, 0.6112], ["Mg", 0.4698, 0.1274, 0.2951], ["O", 0.4008, 0.7308, 0.4041], ["O", 0.1765, 0.2392, 0.7774], ["Mg", 0.3104, 0.2308, 0.8264], ["O", 0.8639, 0.2228, 0.5637], ["Mg", 0.1292, 0.207, 0.4049], ["Mg", 0.3979, 0.5525, 0.5476], ["Mg", 0.0913, 0.8624, 0.7434], ["Mg", 0.7008, 0.1652, 0.5085], ["O", 0.2939, 0.8192, 0.2381], ["O", 0.5345, 0.5548, 0.4978], ["Mg", 0.055, 0.8368, 0.8444], ["Mg", 0.1432, 0.4596, 0.294], ["Ca", 0.4051, 0.1069, 0.5028], ["O", 0.5965, 0.0054, 0.4603], ["Mg", 0.5105, 0.8975, 0.5824], ["O", 0.2663, 0.6297, 0.7322], ["O", 0.7941, 0.5659, 0.5177], ["Mg", 0.9551, 0.5988, 0.3223], ["Ca", 0.9763, 0.0843, 0.8099], ["H", 0.9596, 0.9896, 0.209], ["H", 0.3889, 0.9024, 0.2364], ["H", 0.8947, 0.1617, 0.1932], ["H", 0.1588, 0.3335, 0.2045], ["H", 0.0411, 0.2464, 0.907], ["H", 0.5474, 0.948, 0.874], ["H", 0.1518, 0.0619, 0.8998], ["H", 0.1812, 0.8793, 0.9336]]}, "structure_after_r2scan": {"lattice_angstrom": [[11.0, 0.0, 0.0], [-5.5, 9.526, 0.0], [0.0, 0.0, 26.039]], "sites_fractional": [["Mo", 0.1574, 0.6497, 0.052], ["S", 0.8245, 0.3171, 0.9923], ["S", 0.8235, 0.3159, 0.1128], ["Mo", 0.3251, 0.9826, 0.0533], ["S", 0.9903, 0.6506, 0.9927], ["S", 0.9917, 0.6492, 0.113], ["Mo", 0.1589, 0.1506, 0.0545], ["S", 0.8248, 0.8164, 0.993], ["S", 0.8211, 0.8135, 0.1134], ["Mo", 0.3243, 0.4823, 0.0504], ["S", 0.9917, 0.1482, 0.9943], ["S", 0.9912, 0.1505, 0.113], ["Mo", 0.4912, 0.8144, 0.0521], ["S", 0.1551, 0.4821, 0.9915], ["S", 0.1591, 0.4839, 0.1115], ["Mo", 0.4908, 0.3156, 0.0524], ["S", 0.1573, 0.9852, 0.9954], ["S", 0.1586, 0.9822, 0.1143], ["Mo", 0.6566, 0.6489, 0.0524], ["S", 0.3231, 0.313, 0.9921], ["S", 0.327, 0.3198, 0.1127], ["Mo", 0.8236, 0.9815, 0.0536], ["S", 0.4918, 0.6494, 0.9911], ["S", 0.49, 0.6478, 0.1117], ["Mo", 0.6576, 0.1492, 0.0523], ["S", 0.3254, 0.8165, 0.9928], ["S", 0.325, 0.8143, 0.1122], ["Mo", 0.8247, 0.4833, 0.0529], ["S", 0.4901, 0.1482, 0.9926], ["S", 0.492, 0.15, 0.1129], ["Mo", 0.9904, 0.816, 0.0535], ["S", 0.6578, 0.4823, 0.9926], ["S", 0.6571, 0.4825, 0.1127], ["Mo", 0.9902, 0.3164, 0.0527], ["S", 0.6588, 0.9824, 0.9926], ["S", 0.6553, 0.9807, 0.1126], ["O", 0.1185, 0.2934, 0.3336], ["O", 0.0264, 0.1091, 0.4966], ["Ca", 0.0488, 0.3394, 0.5017], ["Mg", 0.8762, 0.6324, 0.587], ["Ca", 0.1954, 0.7517, 0.5282], ["O", 0.215, 0.8435, 0.7997], ["O", 0.153, 0.0679, 0.8635], ["O", 0.1236, 0.5729, 0.3611], ["O", 0.2271, 0.3803, 0.562], ["Ca", 0.3998, 0.4055, 0.743], ["O", 0.2242, 0.4057, 0.227], ["O", 0.2446, 0.3879, 0.6772], ["O", 0.5524, 0.0886, 0.5681], ["Ca", 0.1511, 0.9129, 0.2547], ["Mg", 0.6198, 0.5112, 0.6609], ["O", 0.2922, 0.1175, 0.2914], ["Ca", 0.7716, 0.8578, 0.7087], ["O", 0.6079, 0.6138, 0.7219], ["O", 0.9781, 0.4737, 0.2732], ["Ca", 0.9354, 0.0859, 0.3051], ["Ca", 0.4117, 0.3931, 0.4375], ["Mg", 0.1006, 0.9758, 0.4763], ["O", 0.949, 0.8682, 0.7864], ["Mg", 0.226, 0.5695, 0.4224], ["O", 0.859, 0.7938, 0.6173], ["O", 0.9513, 0.8034, 0.4468], ["O", 0.8347, 0.4852, 0.3922], ["Mg", 0.1865, 0.4042, 0.8292], ["Mg", 0.1947, 0.1802, 0.5475], ["Mg", 0.1098, 0.6235, 0.7848], ["Ca", 0.8044, 0.6108, 0.7833], ["O", 0.6074, 0.1412, 0.6956], ["O", 0.2026, 0.3901, 0.4365], ["O", 0.0251, 0.2649, 0.8755], ["Mg", 0.7632, 0.7049, 0.4793], ["O", 0.6879, 0.8815, 0.2958], ["Ca", 0.733, 0.2598, 0.6198], ["Mg", 0.6771, 0.7467, 0.5884], ["O", 0.493, 0.4591, 0.3594], ["Mg", 0.5898, 0.4213, 0.53], ["O", 0.7359, 0.8452, 0.5219], ["Mg", 0.6776, 0.48, 0.3481], ["O", 0.9628, 0.9348, 0.2361], ["Ca", 0.5418, 0.6817, 0.3505], ["O", 0.5142, 0.5665, 0.6113], ["O", 0.5961, 0.7726, 0.1958], ["Ca", 0.5438, 0.7693, 0.4728], ["O", 0.076, 0.5588, 0.4752], ["Ca", 0.1254, 0.137, 0.699], ["O", 0.3883, 0.4542, 0.827], ["O", 0.0865, 0.1163, 0.6145], ["O", 0.7601, 0.4754, 0.6319], ["O", 0.3546, 0.605, 0.294], ["Mg", 0.6626, 0.9568, 0.2253], ["O", 0.9571, 0.3799, 0.678], ["Ca", 0.0592, 0.3145, 0.6194], ["O", 0.4568, 0.0073, 0.3558], ["O", 0.6288, 0.3076, 0.3132], ["Mg", 0.5807, 0.9619, 0.6813], ["O", 0.3946, 0.729, 0.5408], ["O", 0.1708, 0.8487, 0.9093], ["Ca", 0.4394, 0.6841, 0.8034], ["O", 0.1053, 0.8056, 0.3321], ["Ca", 0.3913, 0.0903, 0.6291], ["Mg", 0.8368, 0.4507, 0.4697], ["O", 0.8055, 0.6651, 0.318], ["O", 0.8497, 0.2657, 0.4546], ["Mg", 0.8795, 0.5014, 0.6912], ["O", 0.1798, 0.9577, 0.6807], ["Ca", 0.4361, 0.9879, 0.7761], ["O", 0.9587, 0.6298, 0.8426], ["Ca", 0.9798, 0.4569, 0.8715], ["O", 0.257, 0.8947, 0.4506], ["O", 0.9034, 0.0882, 0.7276], ["Mg", 0.8747, 0.8122, 0.3772], ["O", 0.5628, 0.8576, 0.7426], ["O", 0.073, 0.7178, 0.5994], ["Ca", 0.8775, 0.0202, 0.5721], ["Mg", 0.2703, 0.784, 0.8671], ["Ca", 0.9638, 0.3551, 0.3803], ["O", 0.7452, 0.409, 0.7466], ["Mg", 0.6203, 0.0017, 0.3226], ["Mg", 0.4263, 0.9122, 0.4222], ["O", 0.4001, 0.8677, 0.6466], ["O", 0.5673, 0.0488, 0.2541], ["Ca", 0.2963, 0.7624, 0.3246], ["Ca", 0.363, 0.6503, 0.2135], ["O", 0.7918, 0.1653, 0.3417], ["O", 0.4302, 0.1911, 0.7834], ["Ca", 0.3278, 0.3444, 0.2978], ["O", 0.0063, 0.665, 0.7283], ["O", 0.9908, 0.0201, 0.3791], ["O", 0.4718, 0.8906, 0.8522], ["O", 0.4081, 0.2696, 0.5629], ["Ca", 0.4403, 0.6697, 0.6783], ["O", 0.6564, 0.8878, 0.6296], ["Mg", 0.5613, 0.2708, 0.7273], ["Ca", 0.2339, 0.0147, 0.372], ["Mg", 0.1235, 0.4212, 0.7246], ["Ca", 0.8264, 0.0103, 0.4441], ["O", 0.703, 0.7776, 0.4143], ["Ca", 0.8247, 0.2428, 0.7436], ["O", 0.0177, 0.401, 0.7895], ["Ca", 0.6577, 0.2205, 0.3982], ["Ca", 0.1845, 0.7357, 0.6695], ["O", 0.2676, 0.1573, 0.4386], ["Ca", 0.7804, 0.2791, 0.2646], ["O", 0.215, 0.5952, 0.8515], ["O", 0.1897, 0.9864, 0.5463], ["Ca", 0.7474, 0.7468, 0.2493], ["Ca", 0.0596, 0.6999, 0.4174], ["O", 0.6181, 0.2957, 0.4795], ["O", 0.4602, 0.3122, 0.6741], ["O", 0.8515, 0.1283, 0.2236], ["Mg", 0.3568, 0.3623, 0.6203], ["Mg", 0.0707, 0.9084, 0.6114], ["Mg", 0.4738, 0.1317, 0.2937], ["O", 0.4022, 0.7323, 0.4031], ["O", 0.1792, 0.2493, 0.7775], ["Mg", 0.3136, 0.2344, 0.8263], ["O", 0.8648, 0.2231, 0.5646], ["Mg", 0.1293, 0.2057, 0.4057], ["Mg", 0.396, 0.5522, 0.5478], ["Mg", 0.0942, 0.8612, 0.7448], ["Mg", 0.6996, 0.1652, 0.5089], ["O", 0.299, 0.8226, 0.2362], ["O", 0.532, 0.5536, 0.4977], ["Mg", 0.0589, 0.8404, 0.8463], ["Mg", 0.1452, 0.4628, 0.2941], ["Ca", 0.404, 0.1065, 0.5032], ["O", 0.5996, 0.0065, 0.4594], ["Mg", 0.5076, 0.8946, 0.583], ["O", 0.2643, 0.6188, 0.7374], ["O", 0.7921, 0.5642, 0.52], ["Mg", 0.96, 0.6001, 0.3207], ["Ca", 0.9791, 0.0849, 0.8089], ["H", 0.9577, 0.9945, 0.2101], ["H", 0.3935, 0.9066, 0.235], ["H", 0.9118, 0.1739, 0.1948], ["H", 0.1598, 0.3343, 0.2039], ["H", 0.0404, 0.2342, 0.9083], ["H", 0.5415, 0.9334, 0.8786], ["H", 0.1438, 0.0807, 0.8996], ["H", 0.2297, 0.9483, 0.9141]]}, "definitions": "The barrier for holes is the channel's valence edge less the insulator's, and that for electrons is the insulator's conduction edge less the channel's. By our own rule, the glass's valence edge passes over one filled level for every 20 anions, which in oxides usually puts it 0.2 to 0.7 eV under the highest, and with nitrogen can put it further. Its conduction edge passes over up to as many empty levels that are spread over fewer than ten atoms.", "run_times": ["r²SCAN and HSE06 on the channel in our DFT code, 2 runs (3 to 12 atoms): 8 to 30 s each on 16 vCPUs (AMD EPYC, Intel Xeon).", "melt, quench and vibrations of the glass with PET-MAD, 6 runs (120 atoms): 2,224 to 3,639 s each on 4 vCPUs (AMD EPYC).", "r²SCAN relaxation of the glass in our DFT code, 6 runs (120 atoms): 100 to 439 s each on 16 vCPUs (AMD EPYC, Intel Xeon).", "levels of the glass in our DFT code, once with HSE06 and twice with dielectric-dependent PBE0, 6 runs (120 atoms): 294 to 620 s each on 16 vCPUs (AMD EPYC).", "melt and quench of the film with PET-MAD, 16 runs (144 atoms): 1,894 to 3,994 s each on 4 vCPUs (AMD EPYC).", "relaxation of the sheet on the film with PET-MAD and D3, 16 runs (180 atoms): 524 to 746 s each on 4 vCPUs (AMD EPYC).", "r²SCAN+rVV10 relaxation of the stack in our DFT code, 16 runs (180 atoms): 77 to 166 s each on 16 vCPUs (AMD EPYC)."]}